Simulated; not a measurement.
{"fragment": "H2", "formula": "H2", "covered_by": "acac*, 4 in the cell, or 2.4 a nm²", "abbreviations": {"acac": "acetylacetonate, C5H7O2"}, "face": "Mo(321)", "about": "Part of a network of reactions for the thermal atomic layer deposition of Mo on itself. The slab was cut from the crystal at rev-vdW-DF2's lattice (a = 3.149 Å), and is 8.2 Å thick, with its lowest 45% of atoms held. It has narrow (110) terraces, between close-packed steps. In rev-vdW-DF2's tests of this slab with Cl, CO and an adatom, a finer k-mesh than the energies' moved an energy of adsorption by up to 0.02 eV (0.9%), a wider cell (where the site was the same) by 0.010 eV (0.5%), and more held layers by 0.007 eV (0.4%), where the percentages are of those energies' mean size.", "method": "Plane-wave PAW DFT in our DFT code. rev-vdW-DF2 made the structures and vibrations, from starts that learned potentials proposed, and r²SCAN+rVV10, optB88-vdW and RPBE are single points on those structures. optB88-vdW is close kin to rev-vdW-DF2, so their agreement shows little. RPBE has no dispersion, so it binds large fragments too weakly, to the slab and to each other. A star marks what is adsorbed. Energies are electronic, with no zero-point energy unless they say so. PET-MAD ran with D3 dispersion. The slab is Mo99, with its lowest 45 atoms held, in a cell of 1.67 nm² by 27.5 Å, with a dipole correction. Its k-mesh is 2×2 shifted for structures and 2×2 shifted for energies, which are extrapolated from a Gaussian smearing of 0.2 eV. Each energy had a search for lower electronic states. rev-vdW-DF2's also tested for a magnet, and the other methods have spin only where it found one. In a bond or a structure the slab's atoms are marked (s) and the layer's (l), and z is from the slab's highest atom under the layer alone. Atoms count as bonded within 1.22 times the sum of their covalent radii plus 0.1 Å, and hollows of different stacking aren't told apart. Wavenumbers are with the slab held still, so by the reduced mass the stretch of a bond to one of its atoms is too low, by up to about half where that atom is much the lighter. The layer is held still too, so the stretch of a heavy atom's bond to one of its light atoms can be several times too low. The layer's copies are spectators, and whatever the equation names is added to them. Every structure has that same count, which stay whole on the slab but are arranged anew, and its energy is taken against the layer alone, as its own search arranged it, which needn't be the lowest way. What is added can squeeze the spectators into the rest of a small cell, which can cost more than on a wide face at this coverage. Only a metal atom that is added, bare or in a complex, may bond to spectators, and not if one of its ligands is their like. Any other bond to one counts as another species, and so as another step. Whether such a layer would form, or last at a process's temperature, isn't tested here.", "the_layer_alone_in_rev-vdW-DF2": {"copies_by_their_bonds": {"C to 1 Mo; C to 2 Mo (×2); O to 2 Mo (×2)": 2, "O to 2 Mo (×2)": 2}}, "known_errors": ["Against 9 binding energies of H, O and small molecules on Ru, Rh and Ir, derived from measurements, the mean absolute error was 0.33 eV (29% of the mean size) in rev-vdW-DF2, 0.49 (43%) in r²SCAN+rVV10, 0.33 (29%) in optB88-vdW and 0.29 (25%) in RPBE. In rev-vdW-DF2, all of them were too strong. RPBE's error is mostly that of NH₃ and two alkanes, which it binds too weakly or not at all. In rev-vdW-DF2, 7 differences between them of over 0.2 eV (0.61 on average) were 25% off, and 100% had the right sign. So rev-vdW-DF2 missed our pass mark (0.2 eV and 25%, with differences under 50% off and 85% right in sign). Trends between faces are barely tested. No measured case had a halogen, a precursor or a large ligand, or was on Mo or a compound.", "That check is of clean faces. Among spectators only two values were checked, water's binding among O on Ru and CO's barrier to burning among O on Rh (with 0.44 of a layer, against the measured 0.5), and the mean absolute error was 0.18 eV (20% of the mean size) in rev-vdW-DF2, 0.33 (37%) in r²SCAN+rVV10, 0.18 (21%) in optB88-vdW and 0.27 (30%) in RPBE. These are too few for a pass.", "A lower arrangement may exist. A fragment that is no step's reactant has seldom had such a start.", "Of 161 random states and tops on covered faces, a search twice as long from another seed found one lower by over 0.1 eV for 29 (18%), by 1.12 eV at most, and only a higher one for 25. It found one for 1 of the 2 that had none.", "In 14 random cases with no spin in the narrower cells, VASP's r²SCAN+rVV10 gave the saddles' heights over their two ends within 0.008 eV of this program's on average (1.0% of their mean size), and 0.04 eV at worst."], "search": "The learned potential PET-MAD relaxed 56 starts, and then 32 changes to the lowest. The starts brought the free molecule down onto the layer or into a hole in it, or took its poses from the clean face, so a lower form may lie behind a barrier. Some were set aside, as it broke up (11 starts). Another learned potential relaxed the lowest again. DFT relaxed 5 of the proposed structures.", "reaction": "H2(g) → H2*", "its_energy_eV": {"covered": {"rev-vdW-DF2": -0.38, "r²SCAN+rVV10": -0.47, "optB88-vdW": -0.34, "RPBE": -0.12, "range": "0.35 eV, 107% of their mean size (0.13 eV without RPBE)", "signs": "agree"}, "clean": {"rev-vdW-DF2": -0.44, "r²SCAN+rVV10": -0.57, "optB88-vdW": -0.41, "RPBE": -0.27}}, "rise_from_the_clean_face_eV": {"rev-vdW-DF2": 0.07, "r²SCAN+rVV10": 0.1, "optB88-vdW": 0.07, "RPBE": 0.16, "range": "0.09 eV, of values near zero (0.03 eV without RPBE)", "signs": "agree"}, "entrance": "PET-MAD pressed the molecule through the layer onto the slab and lifted it off in several ways, and DFT relaxed only the highest point of the lowest one or two, with the height of its centre held and springs that keep its bonds from stretching far, which can raise it. A point whose layer then moved by over 0.8 Å is passed over, so the easiest way in may be lower. It lay 5.8 Å from the slab, and at -0.04 eV against the free molecule in rev-vdW-DF2. So no clear barrier over the gas was seen, but the potential may hide one further in. The layer moved by up to 0.5 Å in that relaxation, so a point further in may lie higher.", "in_rev-vdW-DF2": {"bonded": "H to 1 Mo (×2)", "bonded_on_the_clean_face": "H to 1 Mo (×2)", "bonds_to_the_slab_Å": {"H1–Mo(s)": [1.91], "H2–Mo(s)": [1.91]}, "own_bonds_Å": {"H1–H2": 0.87}, "bader_charge_e": -0.18, "bader_charges_e": {"H1": -0.09, "H2": -0.09}, "work_function_eV": {"the_layer_alone": 3.15, "with_it": 3.13}, "wavenumbers_cm-1": "225 297 333 831 1484 2501", "to_the_nearest_spectators_Å": ["H1–H(l) 3.18", "H2–C(l) 3.33", "H2–O(l) 3.35"], "structure_Å": "H1 0.00 0.00 0.93; H2 0.80 0.34 0.87; Mo(s) 0.07 0.64 -0.87; H(l) -2.69 -1.23 2.10; C(l) 2.81 -1.59 2.69; O(l) -0.75 3.24 1.52"}, "notes": ["Some of the clean face's values are from a cell of another width."], "doubts": ["Some of these results are doubtful; see the notes after them."], "notes_on_the_results": {"doubts": ["On PET-MAD 11 of 56 starts of H2* broke up, so it may split where it reaches the slab, as most of those starts put it in a ready hole in the layer. Its state is only the lowest that stayed whole.", "On PET-MAD 8 of 40 starts of H2* on the clean face broke up, so it may split as it lands. Its state is only the lowest that stayed whole."]}, "run_times": ["a search for a fragment's layers with the learned potential PET-MAD (225 atoms): 10,186 s on 16 vCPUs (AMD EPYC).", "anneals by molecular dynamics, and relaxations with a learned potential, and not DFT (155 atoms): 89 s on one shared H100.", "relaxations with a learned potential, and not DFT, 2 runs (155 to 157 atoms): 3 s each on one shared H100.", "rev-vdW-DF2 relaxation of a slab in our DFT code, 9 runs (155 to 157 atoms): 337 to 1,769 s each on 16 vCPUs (AMD EPYC, Intel Xeon).", "rev-vdW-DF2 single point on a slab in our DFT code, with a search for lower electronic states, 5 runs (155 to 157 atoms): 64 to 1,265 s each on 16 vCPUs (AMD EPYC, Intel Xeon).", "a search for a fragment's poses with the learned potential PET-MAD (101 atoms): 301 s on 16 vCPUs (Intel Xeon).", "a search for a fragment's poses among spectators with the learned potential PET-MAD (157 atoms): 1,496 s on 16 vCPUs (Intel Xeon).", "r²SCAN+rVV10 single point on a slab in our DFT code, with a search for lower electronic states, 3 runs (155 to 157 atoms): 370 to 914 s each on 16 vCPUs (AMD EPYC, Intel Xeon).", "optB88-vdW single point on a slab in our DFT code, with a search for lower electronic states, 3 runs (155 to 157 atoms): 160 to 203 s each on 16 vCPUs (Intel Xeon).", "RPBE single point on a slab in our DFT code, with a search for lower electronic states, 3 runs (155 to 157 atoms): 111 to 197 s each on 16 vCPUs (Intel Xeon).", "rev-vdW-DF2 force constants of an adsorbate by finite differences in our DFT code (157 atoms): 441 s on 16 vCPUs (AMD EPYC).", "rev-vdW-DF2 relaxation with a molecule's height held in our DFT code, with the learned potential PET-MAD choosing the steps, 2 runs (157 atoms): 266 to 885 s each on 16 vCPUs (AMD EPYC, Intel Xeon)."]}